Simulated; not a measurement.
{"material": "amorphous SiO₂/largely crystalline HfO₂ with an oxide layer of 50% Ge and 50% Ti", "family": "dipole layers between amorphous silica and largely crystalline hafnia", "design": {"dopant": "Ge", "codopant": "Ti", "share": 50}, "added_cations_1e14_per_cm2": {"Ge": 3.63, "Ti": 3.63}, "method": "Learned potentials made this structure. NEP89 quenched the two films, and PET-MAD relaxed them, and then, with every mass set to 25 u, melted the middle of the stack at 5000 K, held it at 3200 K for 4.5 ps, cooled it to 1400 K in 9 ps and then to 100 K, and relaxed it. r²SCAN at 500 eV (PAW, Γ point, dipole correction) then relaxed it for up to 12 steps, towards 0.12 eV/Å. Atoms tagged 0 stayed where the potentials put them, and those tagged 2 moved as one body. The undoped stacks' and crystalline oxides' values were calculated beforehand in the DFT code, with the same PAW files. A threshold shift is the vacuum step of a blank, which is the same stack with a layer of HfO₂, less this stack's.", "check_against_measurements": "This method missed its check: for six elements, differences between mean shifts were 0.32 V off, where 0.25 was allowed and predicting no change gives 0.44. That supports a large change's direction, and not its size. The other quantities are unchecked. No measured shift was compared for Ge. Measured with Ti alone, in other stacks: about +0.25 V for 1 nm of its oxide (Maeng et al., Applied Physics Letters 96, 082905, 2010).", "limits": "There is no silicon channel, gate metal or fixed charge, and the layer was put at the interface by hand. The potentials have no explicit long-range electrostatics. PET-MAD's energies favour large dipoles more than r²SCAN's do, so it probably exaggerates differences between layers. The slab's free faces can set its gap. The melt's height is fixed by an assumed volume for each oxide, which the added thickness mostly repeats.", "note": "This is one small glass. Its step scatters from glass to glass by 0.6 to 1.2 V, depending on the layer, so only the mean of many is a prediction. A state's shares are as the DFT code divides it among the atoms, and another division would give other shares.", "zero_of_the_shifts": "The blank only adds HfO₂ to HfO₂, which should shift nothing, yet its vacuum step lies 0.26 ± 0.05 V from that of the stack with no layer, for an unknown cause. So the zero of these shifts is unsure by about that much, and those from the blank were mostly more negative than the measured ones. This layer's mean shift is negative from the blank and positive from the stack with no layer, so the calculation doesn't show which way it moves a threshold.", "threshold_shift_of_all_cells_V": {"mean": -0.12, "standard_error": 0.07, "cells": 124, "mean_from_the_stack_with_no_layer": 0.134}, "r2SCAN": {"vacuum_step_hafnia_less_silica_eV": -1.833, "slab_gap_eV": 3.399, "highest_filled_state_shares": {"O": 0.94, "Si": 0.0, "Hf": 0.05, "Ge": 0.0, "Ti": 0.01}, "lowest_empty_state_shares": {"O": 0.24, "Si": 0.0, "Hf": 0.08, "Ge": 0.0, "Ti": 0.68}, "threshold_shift_V": 0.143, "largest_force_left_eV_per_angstrom": 0.079, "dopants": {"Ge": {"effective_coordination_number": 3.98, "oxygen_bond_angstrom": 1.757, "share_of_its_oxygens_on_Si": 0.44, "share_of_its_oxygens_on_Hf": 0.5}, "Ti": {"effective_coordination_number": 4.34, "oxygen_bond_angstrom": 1.879, "share_of_its_oxygens_on_Si": 0.33, "share_of_its_oxygens_on_Hf": 0.61}}, "Si_O_Si_bridges": 40, "oxygens_on_one_Si": 18, "O_O_bonds": 0}, "structure_from_the_learned_potentials": {"cell_angstrom": [10.5, 10.5, 29.0], "elements": "O O O O O O O O O Si O O Si Si O Si Si Si O O O O O O O Si O O O O O Si O O O O O O O O O O Si Si Si O Si O O O Si O O O Si Si O O Si Si Si O Si O Si Si O O Si O Si Si O Hf O O O O O O O Hf Hf O O O Hf Hf O Hf O O O Hf Hf O Hf O O O Hf O O O O O O Hf O O O O Hf O O Hf O Hf Hf O O O O Hf O Hf O O O O O Hf O Hf Hf O Hf Hf O Hf O Hf O O O O O Ge O Ge O Ge O O O O O O O O O O Ti O Ge Ti Ti Ti", "tags": "100100010010101110101101110110001101111000110010000000101110111110110000222121121221112121122211111112121211212221111122122112111222221221222122111111111111111111111111", "positions_angstrom": [[2.771, 2.609, 10.296], [7.977, 2.748, 6.909], [0.426, 9.484, 7.491], [2.025, 3.45, 14.443], [2.584, 2.646, 5.782], [4.185, 0.449, 6.243], [9.515, 9.741, 5.305], [1.627, 5.89, 9.894], [2.039, 4.202, 7.808], [7.746, 1.691, 8.105], [10.461, 9.28, 12.092], [6.371, 1.012, 7.648], [2.455, 1.186, 9.583], [0.568, 9.525, 5.865], [5.581, 8.358, 15.863], [5.366, 5.169, 9.782], [1.761, 5.908, 11.501], [9.56, 9.828, 8.279], [6.278, 10.338, 10.313], [1.297, 8.131, 5.368], [8.628, 6.074, 10.168], [3.805, 0.354, 9.772], [8.597, 4.931, 5.668], [7.913, 8.384, 11.635], [7.494, 2.099, 9.663], [3.514, 3.44, 11.478], [0.085, 3.268, 6.28], [4.657, 0.094, 17.16], [6.018, 6.294, 10.849], [8.351, 9.051, 7.524], [9.152, 0.88, 8.109], [5.559, 10.349, 6.901], [3.91, 2.746, 12.922], [0.286, 5.948, 12.114], [2.138, 6.81, 7.543], [2.732, 7.086, 12.035], [9.59, 9.201, 9.73], [6.446, 1.781, 12.124], [2.483, 4.557, 11.943], [9.245, 4.48, 8.252], [2.243, 1.184, 7.934], [7.773, 6.522, 7.619], [9.89, 5.934, 13.468], [3.629, 8.42, 11.972], [9.147, 3.828, 6.743], [1.614, 5.299, 5.485], [3.107, 2.19, 14.438], [8.038, 7.598, 5.282], [1.598, 0.23, 5.532], [6.657, 4.666, 8.878], [1.607, 3.85, 6.29], [4.051, 5.562, 8.801], [10.165, 6.702, 6.648], [6.602, 9.758, 5.761], [7.162, 1.069, 10.88], [1.216, 6.734, 6.208], [2.6, 9.645, 12.163], [4.737, 8.6, 13.146], [4.931, 9.724, 9.676], [2.69, 1.112, 6.364], [5.994, 5.739, 18.622], [3.163, 6.364, 15.438], [9.094, 9.411, 11.244], [4.37, 8.477, 10.528], [1.176, 10.361, 12.055], [8.066, 5.465, 8.799], [4.864, 4.001, 10.79], [8.541, 0.418, 11.425], [8.619, 6.443, 6.246], [5.19, 9.317, 8.133], [2.451, 5.576, 8.556], [8.099, 9.102, 5.912], [5.516, 3.934, 21.901], [4.046, 7.434, 23.288], [2.751, 2.187, 23.663], [3.967, 1.665, 19.51], [5.193, 9.184, 23.714], [6.808, 5.669, 20.134], [1.62, 7.493, 17.882], [8.046, 3.936, 21.711], [6.52, 3.335, 14.503], [6.633, 5.684, 22.192], [1.382, 2.187, 22.188], [2.155, 3.298, 17.936], [9.64, 7.506, 18.044], [9.806, 0.519, 18.076], [1.383, 9.186, 22.186], [3.511, 1.674, 17.247], [10.444, 2.184, 23.715], [8.2, 0.524, 19.545], [9.366, 9.258, 19.832], [2.752, 9.189, 23.661], [2.75, 5.69, 23.662], [4.046, 0.434, 23.291], [8.277, 3.864, 19.648], [6.817, 9.31, 19.976], [0.259, 5.801, 18.404], [7.042, 4.51, 18.111], [2.952, 8.897, 15.152], [4.404, 5.613, 19.277], [5.627, 9.168, 18.182], [2.796, 7.436, 21.704], [1.604, 9.057, 20.003], [5.191, 5.683, 23.713], [6.361, 0.475, 14.866], [8.001, 5.687, 23.667], [9.441, 2.159, 19.906], [3.292, 3.687, 19.513], [0.266, 3.937, 21.902], [6.976, 2.177, 20.043], [0.267, 7.436, 21.9], [10.445, 9.186, 23.714], [9.297, 7.436, 23.294], [1.62, 2.278, 20.141], [9.328, 5.774, 19.883], [2.996, 7.408, 19.47], [4.034, 0.766, 14.01], [1.496, 7.517, 15.697], [4.045, 3.933, 23.292], [8.046, 0.436, 21.709], [2.288, 1.254, 15.631], [8.003, 2.188, 23.668], [8.048, 7.435, 21.709], [0.394, 2.21, 18.457], [1.774, 5.667, 19.844], [6.634, 2.186, 22.193], [4.129, 7.737, 17.808], [4.122, 9.276, 19.685], [7.417, 2.219, 16.911], [2.796, 0.436, 21.705], [5.518, 0.436, 21.901], [9.299, 0.434, 23.292], [0.268, 0.436, 21.897], [1.382, 5.687, 22.188], [8.26, 7.524, 19.629], [5.193, 2.185, 23.718], [6.634, 9.185, 22.191], [0.306, 9.264, 18.334], [5.52, 7.435, 21.9], [9.296, 3.935, 23.295], [8.002, 9.188, 23.666], [6.04, 3.594, 16.473], [2.794, 3.936, 21.707], [10.444, 5.686, 23.716], [5.486, 5.626, 16.828], [7.367, 10.184, 17.612], [0.828, 5.391, 16.433], [7.61, 0.672, 16.126], [6.639, 7.274, 18.347], [7.645, 6.672, 11.473], [1.932, 0.465, 18.231], [0.638, 3.926, 15.409], [4.685, 3.263, 17.939], [1.246, 0.601, 10.56], [0.069, 7.088, 14.405], [0.613, 9.425, 16.203], [9.946, 4.504, 14.257], [9.09, 0.438, 15.237], [4.326, 2.671, 15.528], [8.318, 6.082, 12.986], [0.115, 2.407, 16.191], [0.917, 0.706, 13.452], [0.413, 0.587, 15.265], [9.894, 3.978, 18.265], [4.539, 6.982, 16.239], [5.717, 1.941, 13.758], [4.513, 9.559, 14.699], [2.957, 0.229, 19.818]]}, "structure_after_r2SCAN": {"cell_angstrom": [10.5, 10.5, 29.0], "elements": "O O O O O O O O O Si O O Si Si O Si Si Si O O O O O O O Si O O O O O Si O O O O O O O O O O Si Si Si O Si O O O Si O O O Si Si O O Si Si Si O Si O Si Si O O Si O Si Si O Hf O O O O O O O Hf Hf O O O Hf Hf O Hf O O O Hf Hf O Hf O O O Hf O O O O O O Hf O O O O Hf O O Hf O Hf Hf O O O O Hf O Hf O O O O O Hf O Hf Hf O Hf Hf O Hf O Hf O O O O O Ge O Ge O Ge O O O O O O O O O O Ti O Ge Ti Ti Ti", "tags": "100100010010101110101101110110001101111000110010000000101110111110110000222121121221112121122211111112121211212221111122122112111222221221222122111111111111111111111111", "positions_angstrom": [[2.673, 2.62, 10.252], [7.977, 2.748, 6.909], [0.426, 9.484, 7.491], [1.925, 3.332, 14.281], [2.584, 2.646, 5.782], [4.185, 0.449, 6.243], [9.515, 9.741, 5.305], [1.59, 5.866, 9.867], [2.039, 4.202, 7.808], [7.746, 1.691, 8.105], [10.436, 9.236, 12.068], [6.371, 1.012, 7.648], [2.448, 1.175, 9.559], [0.568, 9.525, 5.865], [5.504, 8.212, 15.714], [5.35, 5.141, 9.767], [1.699, 5.873, 11.469], [9.56, 9.828, 8.279], [6.294, 10.26, 10.29], [1.297, 8.131, 5.368], [8.592, 6.102, 10.162], [3.84, 0.409, 9.787], [8.597, 4.931, 5.668], [7.888, 8.348, 11.668], [7.493, 2.08, 9.662], [3.471, 3.418, 11.409], [0.085, 3.268, 6.28], [4.526, -0.068, 16.918], [5.952, 6.267, 10.85], [8.351, 9.051, 7.524], [9.152, 0.88, 8.109], [5.559, 10.349, 6.901], [3.818, 2.631, 12.806], [0.209, 5.831, 12.043], [2.138, 6.81, 7.543], [2.601, 7.098, 12.005], [9.546, 9.19, 9.729], [6.352, 1.748, 12.017], [2.516, 4.579, 11.919], [9.245, 4.48, 8.252], [2.243, 1.184, 7.934], [7.773, 6.522, 7.619], [9.782, 5.808, 13.373], [3.556, 8.386, 11.906], [9.147, 3.828, 6.743], [1.614, 5.299, 5.485], [2.984, 2.058, 14.286], [8.038, 7.598, 5.282], [1.598, 0.23, 5.532], [6.657, 4.666, 8.878], [1.607, 3.85, 6.29], [4.051, 5.562, 8.801], [10.165, 6.702, 6.648], [6.602, 9.758, 5.761], [7.147, 1.019, 10.842], [1.216, 6.734, 6.208], [2.562, 9.633, 12.104], [4.68, 8.509, 13.066], [4.91, 9.72, 9.666], [2.69, 1.112, 6.364], [5.851, 5.585, 18.4], [3.05, 6.243, 15.198], [9.052, 9.377, 11.245], [4.29, 8.461, 10.462], [1.137, 10.328, 11.96], [8.066, 5.465, 8.799], [4.841, 3.939, 10.731], [8.509, 0.388, 11.448], [8.619, 6.443, 6.246], [5.19, 9.317, 8.133], [2.451, 5.576, 8.556], [8.099, 9.102, 5.912], [5.367, 3.773, 21.669], [3.898, 7.273, 23.056], [2.602, 2.026, 23.431], [3.799, 1.513, 19.298], [5.044, 9.023, 23.482], [6.663, 5.5, 19.909], [1.477, 7.352, 17.68], [7.897, 3.774, 21.479], [6.402, 3.229, 14.358], [6.484, 5.523, 21.96], [1.233, 2.026, 21.956], [2.027, 3.138, 17.721], [9.501, 7.362, 17.825], [9.669, 0.371, 17.852], [1.234, 9.025, 21.954], [3.401, 1.536, 17.083], [10.295, 2.023, 23.483], [8.054, 0.374, 19.311], [9.227, 9.113, 19.612], [2.603, 9.028, 23.429], [2.601, 5.529, 23.43], [3.897, 0.273, 23.059], [8.14, 3.706, 19.423], [6.676, 9.154, 19.745], [0.114, 5.657, 18.199], [6.94, 4.388, 17.882], [2.87, 8.785, 15.042], [4.266, 5.478, 19.073], [5.497, 9.001, 17.942], [2.647, 7.275, 21.472], [1.467, 8.902, 19.783], [5.042, 5.522, 23.482], [6.26, 0.349, 14.695], [7.852, 5.526, 23.435], [9.295, 1.999, 19.685], [3.138, 3.563, 19.302], [0.117, 3.775, 21.67], [6.826, 2.023, 19.81], [0.118, 7.275, 21.669], [10.296, 9.025, 23.482], [9.148, 7.274, 23.062], [1.462, 2.158, 19.918], [9.19, 5.629, 19.673], [2.864, 7.25, 19.242], [3.924, 0.646, 13.885], [1.404, 7.4, 15.53], [3.896, 3.772, 23.06], [7.898, 0.274, 21.477], [2.164, 1.14, 15.488], [7.854, 2.026, 23.436], [7.899, 7.273, 21.477], [0.256, 2.064, 18.247], [1.643, 5.504, 19.616], [6.485, 2.025, 21.962], [3.979, 7.58, 17.582], [3.993, 9.105, 19.464], [7.294, 2.057, 16.754], [2.647, 0.275, 21.473], [5.369, 0.275, 21.669], [9.15, 0.273, 23.06], [0.119, 0.274, 21.665], [1.233, 5.526, 21.956], [8.126, 7.378, 19.399], [5.044, 2.023, 23.486], [6.485, 9.024, 21.959], [0.165, 9.121, 18.122], [5.371, 7.274, 21.668], [9.147, 3.774, 23.063], [7.853, 9.027, 23.434], [5.923, 3.458, 16.304], [2.645, 3.775, 21.475], [10.295, 5.525, 23.484], [5.332, 5.474, 16.634], [7.246, 10.008, 17.384], [0.748, 5.234, 16.269], [7.52, 0.534, 15.934], [6.5, 7.116, 18.139], [7.572, 6.653, 11.454], [1.802, 0.312, 18.031], [0.541, 3.786, 15.242], [4.565, 3.132, 17.789], [1.221, 0.542, 10.47], [-0.068, 6.968, 14.308], [0.508, 9.306, 16.007], [9.83, 4.359, 14.116], [8.991, 0.305, 15.039], [4.208, 2.539, 15.383], [8.209, 5.98, 12.935], [-0.019, 2.271, 16.006], [0.88, 0.737, 13.307], [0.312, 0.48, 15.091], [9.76, 3.83, 18.066], [4.426, 6.842, 16.011], [5.601, 1.832, 13.628], [4.432, 9.473, 14.613], [2.832, 0.045, 19.594]]}, "run_times": ["melt and quench of 2 cells with the learned potential PET-MAD, 64 runs (168 atoms): 2,103 to 5,665 s each on 4 vCPUs (AMD EPYC, Intel Xeon).", "r²SCAN relaxation, 126 runs (168 atoms): 106 to 608 s each on 16 vCPUs (AMD EPYC, Intel Xeon).", "HSE06 single point, 4 runs (168 atoms): 455 to 755 s each on 16 vCPUs (AMD EPYC)."]}